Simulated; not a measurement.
{"formula": "Sr3MnSi2O8", "space_group": "P-3m1", "property": "surface energy and band edges", "of": {"face": "(0 1 -1 1)", "termination": "half a plane of Sr, with O at 0.20 Å beneath it as cut"}, "method": {"name": "r²SCAN+U (U = 1.7 eV on Mn) on a slab, with HSE06 for the band edges that are marked so", "program": "dft", "known_error": "Magnets with a gap are untested, and on ten faces of other crystals ionisation energies were on average 0.8 eV too low in r²SCAN and 0.4 eV off in HSE06, and up to 1.7 and 1.1 too low. No slab in those tests had a U."}, "notes": ["The slab was started in the crystal's magnetic order, and no other was tried at the face.", "The band edges are the crystal's own, and leave out the face's states in the gap.", "The moments are sizes, for each element's outermost atoms, however deep those lie. Each is within a sphere whose radius is about 0.4 of its atom's shortest bond, so a change in that bond at the face changes the value by that alone.", "The cut leaves half of one plane on each side, and a face that ends in a whole plane can have very different values.", "The cut breaks 27.8 Sr–O (2.72 to 2.88 Å) and 4.3 Mn–O (2.15 Å) bonds per nm², besides 6.4 Sr–O (3.19 Å) contacts, for the two new faces together.", "With a U, the d or f electrons at a face may have several states, and no other was sought.", "The slab is bare and stoichiometric. A learned potential (PET-OMat) chose its cut and starting positions, from which r²SCAN+U relaxed it, with its middle held. A reconstruction may have been missed.", "The remaining notes are on the crystal's structure and ground state.", "In our tests on oxides of divalent Mn or Ni, the gap in r²SCAN with a U was mostly too narrow, by up to 1.8 eV.", "r²SCAN+U can choose the wrong magnetic order, or give one to a crystal that really has none."], "caution": "Some of these results are doubtful; see the notes after them.", "values": {"surface_energy_J_per_m2": 0.86, "ionisation_energy_eV": 3.26, "electron_affinity_eV": -0.84, "ionisation_energy_hse06_eV": 3.9, "electron_affinity_hse06_eV": -1.07, "filled_surface_states_above_valence_top_eV": 0.14, "tensile_surface_stress_averaged_over_directions_N_per_m": 0.2, "outer_atoms_move_out_from_slab_middle_A": {"Sr": {"least": -0.62, "greatest": -0.27}}, "moment_within_spheres_of_topmost_atoms_μB": {"Mn": 4.08}, "their_moment_within_spheres_in_the_crystal_μB": {"Mn": 4.24}}, "structure": {"cell": {"a": 5.519, "c": 6.988}, "sites": [["Sr", "1a", 0, 0, 0], ["Sr", "2d", "1/3", "2/3", 0.3425], ["Mn", "1b", 0, 0, 0.5], ["Si", "2d", "1/3", "2/3", 0.7852], ["O", "2d", "1/3", "2/3", 0.0131], ["O", "6i", 0.1754, 0.8246, 0.6928]], "relaxed_in": "r²SCAN+U (U = 1.7 eV on Mn)", "starting_structure": "a calculated one from the Alexandria database", "slab": {"atoms": 140, "thickness_A": 19.7, "surface_cell": {"a": 8.9, "b": 11.04, "gamma": 71.9}}}, "ground_state": {"method": "r²SCAN+U", "program": "dft", "energy_above_hull_meV_per_atom": 15, "magnetic_order": "antiferromagnetic"}, "notes_on_the_results": {"notes": ["Relaxed in a learned potential, the crystal itself gains a little by distorting, which may have lowered this surface energy by up to 0.04 J/m².", "The slab's lowest empty level lies 1.5 eV below the crystal's conduction band. It isn't counted as a state of the face, since it is bound by under 0.7 eV, if at all, and so probably spreads into the vacuum.", "The surface stress isn't converged with thickness: a thinner slab gives 0.5 N/m."]}, "run_times": {"this_property": ["The learned potential PET-OMat, first guess at the structure, which DFT may not use (28 atoms): 13 s on 4 vCPUs (AMD EPYC).", "The learned potential PET-OMat, screening and relaxations of candidate slabs, 4 runs: from 3.8 min (at most 96 atoms, 1 face) to 11 min (at most 200 atoms, 4 faces) on 16 vCPUs (AMD EPYC), summing to 29 min.", "r²SCAN+U relaxation in a fixed cell, 7 runs (spin-polarised, cell with vacuum): from 59 s (56 atoms, 6 k-points, 6 steps) to 11 min (140 atoms, 4 k-points, 10 steps) on 16 vCPUs, summing to 25 min.", "r²SCAN+U single point, 14 runs (spin-polarised): from 15 s (28 atoms, 45 k-points) to 4.0 min (140 atoms, 6 k-points, cell with vacuum) on 16 vCPUs (Intel Xeon), summing to 21 min.", "r²SCAN+U single point with band energies, 3 runs (spin-polarised, cell with vacuum): from 6.2 min (84 atoms, 9 k-points, bands at 17 k-points) to 13 min (140 atoms, 6 k-points, bands at 17 k-points) on 16 vCPUs (Intel Xeon), summing to 28 min.", "r²SCAN+U single point with band energies, 2 runs (28 atoms, 18 k-points, bands at 1 k-point, spin-polarised): 21 to 22 s each on 4 vCPUs (Intel Xeon).", "HSE06 single point with band energies (28 atoms, 18 k-points, bands at 3 k-points, spin-polarised): 84 s on 16 vCPUs (Intel Xeon).", "HSE06 single point, 3 runs (spin-polarised, cell with vacuum): from 5.2 min (56 atoms, 4 k-points) to 9.2 min (84 atoms, 4 k-points) on 16 vCPUs (Intel Xeon), summing to 20 min.", "Together these used 33 vCPU-hours.", "These runs were for 4 cuts of its faces together."]}}